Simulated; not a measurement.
{"formula": "RbLiCrO4", "space_group": "P6_3", "property": "effective masses", "method": {"name": "r²SCAN without spin–orbit coupling or phonons, as the bare bands' conductivity masses, averaged over each edge's carriers at 300 K", "program": "The DFT code and BoltzTraP2 26.3.1"}, "notes": ["A carrier's mass is the harmonic mean over directions.", "The distance to the next band is the least at one k-point, among the states within 0.1 eV of the edge.", "Coordinates of k are in the reciprocal axes of the conventional cell.", "The remaining notes are on the crystal's structure and ground state.", "In a chromate or an alkali metal's vanadate, the gap in r²SCAN can be too wide, as four were by 15 to 23% in our tests."], "caution": "Some of these results are doubtful; see the notes after them.", "structure": {"cell": {"a": 5.363, "c": 9.194}, "sites": [["Rb", "2a", 0, 0, 0], ["Li", "2b", "1/3", "2/3", 0.1846], ["Cr", "2b", "1/3", "2/3", 0.7965], ["O", "2b", "1/3", "2/3", 0.9751], ["O", "6c", 0.0371, 0.384, 0.7396]], "relaxed_in": "r²SCAN", "starting_structure": "a calculated one from the Materials Project"}, "values": {"electron_mass_mₑ": 8.5, "electron_masses_by_direction_mₑ": {"in the ab plane": 36, "along c": 3.4}, "electron_density_of_states_mass_mₑ": 14, "effective_density_of_conduction_states_at_300_K_per_cm3": 1.3e+21, "conduction_bottom_at": "K", "distance_to_the_next_conduction_band_eV": 0.0, "hole_mass_mₑ": 6.8, "hole_masses_by_direction_mₑ": {"in the ab plane": 19, "along c": 3.0}, "hole_density_of_states_mass_mₑ": 12, "effective_density_of_valence_states_at_300_K_per_cm3": 1e+21, "valence_top_at": "near k = (0, 0, 0.3)", "distance_to_the_next_valence_band_eV": 0.0}, "ground_state": {"method": "r²SCAN", "program": "dft", "energy_above_hull_meV_per_atom": 0, "magnetic_order": "none"}, "notes_on_the_results": {"on_the_method": {"known_error": "We have no test on bands as narrow as its electrons' and holes', whose masses depend strongly on the functional, and whose real carriers often hop as small polarons."}}, "run_times": {"this_property": ["r²SCAN single point with band energies, 3 runs (14 atoms, 75 k-points): from 12 s (bands at 12 k-points) to 18 s (bands at 36 k-points) on 4 vCPUs (AMD EPYC), summing to 42 s.", "r²SCAN single point with band energies, 4 runs (14 atoms, 75 k-points): from 16 s (bands at 251 k-points) to 18 s (bands at 320 k-points) on 16 vCPUs (AMD EPYC), summing to 68 s.", "BoltzTraP2, band interpolation and Boltzmann transport (14 atoms, 10 bands, 514 irreducible k-points): 39 s on 4 vCPUs (Intel Xeon).", "Together these used 24 vCPU-minutes."]}}